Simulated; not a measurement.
{"material": "F-43m BN(110) on Fm-3m Rh(110)", "what": "A dielectric film's permittivity, and the inverse capacitance of its ideal interface, calculated in r²SCAN+rVV10", "check_against_measurements": "The interface capacitance from this method failed its check against measurements, so it is only an ideal, abrupt interface's and shouldn't be taken for a real device's. On six measured capacitors it did worse than guessing, being about 60 m²/F too low for two of amorphous Al₂O₃, for which sapphire stood in, and from 7 too low to 9 too high for the others. The permittivities were far better than guessing, but also missed the bars that were set beforehand: the static one through a few crystals with soft modes, and the electronic one narrowly.", "cell": {"method": "Both lattices are from r²SCAN+rVV10 in VASP, and the electrode is strained to fit the film. This is the pair's smallest fit, whose faces needn't be those that would grow. The learned potential PET-MAD, with D3's dispersion, relaxed 32 placings and chose the endings and how the two lie. r²SCAN+rVV10 in our DFT code then relaxed the stack to 0.01 eV/Å, within any symmetry that it nearly had, and with the electrode's last 3 Å held where that potential left it. The DFT runs have no spin. It wasn't searched for unstable modes, and nothing tests whether the two would react.", "film": {"bulk_lattice_lengths_A": [3.611, 3.611, 3.611], "atoms": 34, "thickness_between_outer_atoms_A": 20.4, "plane_at_the_interface_before_relaxing": "1 B and 1 N"}, "electrode": {"bulk_lattice_lengths_A": [3.795, 3.795, 3.795], "atoms": 8, "thickness_between_outer_atoms_A": 9.7, "plane_at_the_interface_before_relaxing": "1 Rh", "strain_in_the_plane": "−4.9% and −4.9%"}, "shortest_distance_across": "2.11 Å, from the electrode's Rh to the film's N"}, "definitions": "The permittivity is along the film's normal. For a film of thickness t, 1/C per area is t/(ε ε₀) plus this one interface's inverse capacitance, and a capacitor's other interface adds its own. t counts from where the film would begin if all its atoms had the density of its middle, and each Å by which that plane is moved into the film adds 11.29/ε m²/F. A negative value only means that the film acts thinner than t. The added oxide thickness is the same quantity in Å of SiO₂. The electrode's imperfect screening is included. A small part of that, the Fermi level's rise within its bands, was worked out from its levels outside the program. Here t counts from 0.96 Å above the electrode's highest atom. Our DFT code's own output counts t from the input's dielectric_boundary, midway between the two sides, and lacks that small part, so it prints another value.", "with_relaxed_ions": {"method": "r²SCAN+rVV10, on 10×7 k-points with 0.15 eV of Gaussian smearing. A charged sheet over the film draws in 3×10¹² electrons per cm², and the values come from a straight line through the potential's change in the film. The ions relax in its field, at 0 K, with the film free along its normal and in shear but clamped in its plane. Constant forces cancel those that the first relaxation left.", "program": "Our DFT code (PAW, 500 eV)", "known_error": "The permittivity was a median of 4% from measurements at room temperature, on 39 crystals, but four of the five measured above 30 came out 18 to 110% too high. The inverse capacitance failed its check, and in trials on about 40 stacks a thicker film, a tighter relaxation or an electrode's finer k-mesh moved it by up to 0.8 m²/F, but for one that then fell into another structure.", "errors_from_the_lines_bend_and_any_leak_alone": {"permittivity": 0.03, "inverse_capacitance_m2_per_F": 0.07}, "static_permittivity": 7.13, "inverse_interface_capacitance_m2_per_F": -2.0, "added_oxide_thickness_A": -0.7}, "with_frozen_ions": {"method": "r²SCAN+rVV10, on 10×7 k-points with 0.15 eV of Gaussian smearing. A charged sheet over the film draws in 3×10¹² electrons per cm², and the values come from a straight line through the potential's change in the film. The ions are frozen.", "program": "Our DFT code (PAW, 500 eV)", "known_error": "The permittivity was 5% too high on average, against 36 measured crystals. This inverse capacitance wasn't compared with measurements. A k-mesh twice as fine moved it by up to 0.3 m²/F on ten electrodes. VASP repeated it within 0.5 on five of the six stacks that had a value in both codes.", "errors_from_the_lines_bend_and_any_leak_alone": {"permittivity": 0.02, "inverse_capacitance_m2_per_F": 0.1}, "electronic_permittivity": 4.47, "inverse_interface_capacitance_m2_per_F": -1.9, "added_oxide_thickness_A": -0.7}, "bulk_crystal": {"method": "The dielectric response of the film's bulk crystal in r²SCAN+rVV10, along the film's normal, at 0 K and in a fixed cell", "program": "our DFT code", "known_error": "Against measurements, the electronic value was 5% too high on average (41 crystals). The static one was a median of 5% off (43), but up to 60% too high where a mode is soft, and over three times too high in rutile.", "pressure_at_this_lattice_GPa": -1.2, "static_permittivity": 6.94, "electronic_permittivity": 4.47}, "structure": {"about": "As relaxed above. The first 34 atoms are the film's.", "cell_in_the_plane_A": [[2.553, 0.0], [0.0, 3.611]], "symbols": "B N B N B N B N B N B N B N B N B N B N B N B N B N B N B N B N B N Rh Rh Rh Rh Rh Rh Rh Rh", "positions_A": "2.55 3.41 37.52; 1.27 2.74 37.73; 1.27 1.78 36.52; 2.55 0.90 36.49; 0.00 3.59 35.17; 1.27 2.69 35.18; 1.27 1.79 33.91; 0.00 0.89 33.91; 0.00 3.59 32.63; 1.27 2.69 32.63; 1.27 1.79 31.36; 0.00 0.88 31.36; 0.00 3.59 30.08; 1.27 2.69 30.08; 1.27 1.79 28.81; 0.00 0.88 28.81; 0.00 -0.02 27.54; 1.27 2.69 27.54; 1.27 1.79 26.26; 0.00 0.89 26.26; 0.00 3.59 24.99; 1.27 2.69 24.99; 1.27 1.79 23.71; 0.00 0.89 23.71; 0.00 -0.02 22.44; 1.27 2.69 22.44; 1.27 1.79 21.16; 0.00 0.89 21.16; 0.00 3.59 19.89; 1.27 2.69 19.89; 1.27 1.78 18.61; 2.55 0.89 18.61; 0.00 3.54 17.38; 1.27 2.71 17.35; 2.55 3.15 6.00; 1.27 1.34 7.31; 2.55 3.15 8.74; 1.27 1.35 10.14; 2.55 3.15 11.52; 1.27 1.33 12.92; 2.55 3.15 14.33; 1.27 1.35 15.74"}, "run_times": ["structure search with the learned potential PET-MAD and D3 (42 atoms): 146 s on 16 vCPUs (AMD EPYC).", "r²SCAN+rVV10 relaxation of the stack in our DFT code (42 atoms): 36 s on 16 vCPUs (AMD EPYC).", "r²SCAN+rVV10 gating of the stack with frozen ions in our DFT code (42 atoms): 89 s on 16 vCPUs (AMD EPYC).", "r²SCAN+rVV10 gating of the stack with relaxed ions in our DFT code (42 atoms): 288 s on 16 vCPUs (AMD EPYC).", "r²SCAN+rVV10 dielectric response of the bulk crystal in our DFT code (2 atoms): 13 s on 16 vCPUs (AMD EPYC)."]}